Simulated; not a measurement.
{"formula": "TbErAg2Se4", "space_group": "Cmm2", "property": "point defect", "of": {"defect": "Zr on Er's site"}, "method": {"name": "HSE06 supercell at one k-point, with the atoms held where r²SCAN left them after a search in PBEsol, and corrected for its size", "program": "VASP 6.6.1, with our DFT code for the band gap and the permittivities, and pydefect 0.10.1 for the correction"}, "notes": ["Charges from +1 to −1 were calculated, in a supercell of 48 atoms whose images lie 9.6 Å apart. There, at one mean-value k-point, away from Γ, VASP relaxed eleven defect structures with PBEsol, and then, with r²SCAN, the best at each charge that the defect held. A relaxation stops, often at its first step in the second functional, once it is predicted to gain under 4 meV more in the first or 8 meV in the second, and that gain is counted. One that runs out of steps may have up to 50 meV left. The size correction (after Kumagai and Oba) uses a static permittivity of 17.3 to 17.9 by axis.", "Where Zr has a partly filled d or f shell, its levels are less sure, since its structures and spins come from semilocal functionals, and a hybrid too can misplace such a shell.", "Only the nearest neighbours are listed, so longer bonds may be left out.", "The remaining notes are on the crystal's structure and ground state.", "Tb and Er are calculated as trivalent, with their 4f electrons held in the core, so those moments and levels are left out. Their PAW files are pslibrary's, regenerated with an added f projector that was set by agreement with VASP.", "r²SCAN puts Cu's and Ag's filled d levels too high, so such a compound's gap is typically 0.6 to 1.1 eV too narrow, and can close."], "values": {"host_band_gap_eV": 1.82, "stable_charges": [1, 0], "further_charges_may_be_stable": true, "transition_levels": [{"charges": "+1/0", "above_valence_band_eV": 1.18, "below_conduction_band_eV": 0.64}]}, "structure": {"cell": {"a": 9.553, "b": 9.552, "c": 4.262}, "sites": [["Ag", "4c", 0.25, 0.25, 0], ["Tb", "2a", 0, 0, 0.2108], ["Er", "2b", 0, 0.5, 0.7845], ["Se", "4d", 0.204, 0, 0.7191], ["Se", "4e", 0, 0.3005, 0.2757]], "relaxed_in": "r²SCAN", "starting_structure": "a calculated one from the Open Quantum Materials Database"}, "ground_state": {"method": "r²SCAN", "program": "our DFT code", "energy_above_hull_meV_per_atom": 0, "magnetic_order_without_4f_moments": "none"}, "notes_on_the_results": {"notes": ["VASP then ran HSE06 on four of the defect's structures and on the perfect cell, with the atoms held. Those are the states that were stable in r²SCAN or might become so, with any other spin that lay lowest in PBEsol but that neither of the two could hold, and the hybrid hasn't tested any other charge. The valence-band top is the perfect cell's highest level, moved by r²SCAN's step from its k-point to the true top, and the gap of 1.8 eV is HSE06's by our DFT code. The 4f electrons of Tb and Er are held in the core, so any band edge, level or trapping that they would bring is left out.", "As the Fermi level rises through the gap, the defect's charge goes from +1 to 0. (+1/0) lies 1.18 eV above the valence-band top and 0.64 eV below the conduction-band bottom. No negative state was found to be stable in the gap (but no starting structure put a second electron into the first one's distortion).", "Counting from the valence-band top, the study from r²SCAN's energies, in the same gap, has (+1/0) at 1.21 eV. That study's energy at a charge of 0 isn't plain r²SCAN's, whose self-interaction tends to spread a carrier. The trapped electron's energy is taken from its orbital, as calculated in the same structure without that carrier.", "At a charge of +1, it has 6 Se at 2.69 to 2.82 Å, where Er had 6 Se at 2.83 to 2.89 Å. At a charge of 0, with one unpaired electron and 84% of the atoms' spin on one Zr, it has 6 Se at 2.77 to 2.86 Å, where Er had 6 Se at 2.83 to 2.89 Å.", "With self-interaction taken out, the study in r²SCAN traps an electron 0.61 eV from the conduction-band bottom, at a charge of 0. Methods can differ by half an eV or more on such a carrier, even on one structure."], "on_the_method": {"known_error": "Twenty donors' levels were 0.13 eV from measured ones on average, but the eight deeper than 0.1 eV were 0.3 off and the worst 1.2."}}, "run_times": {"this_property": ["Our DFT code, r²SCAN single point (8 atoms, 48 k-points): 22 s on 4 vCPUs (Intel Xeon).", "Our DFT code, HSE06 single point with band energies (8 atoms, 105 k-points, bands at 3 k-points): 94 s on 16 vCPUs (AMD EPYC).", "Our DFT code, r²SCAN single point with band energies (8 atoms, 108 k-points, bands at 4 k-points): 29 s on 4 vCPUs (Intel Xeon).", "Our DFT code, r²SCAN DFPT Γ-point phonons, permittivity and Born charges with their ground state (8 atoms, 128 k-points, 1,024-point k-mesh for the field's response in a reduced basis): 8.3 min on 16 vCPUs (Intel Xeon).", "pydefect, finite-size charge corrections, 19 runs: 2 s each on 4 vCPUs, summing to 38 s.", "Its runs, timed or not, include those on the perfect crystal, and the semilocal search for the defect's structures."]}}